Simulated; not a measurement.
{"formula": "SrCa2LaAu4", "space_group": "R-3m", "property": "surface energy and work function", "of": {"face": "(0 0 0 1)", "terminations": ["half a plane of Au, with Sr at 1.16 Å beneath it as cut", "half a plane of Au, with Ca at 0.94 Å beneath it as cut"]}, "method": {"name": "r²SCAN on a slab", "program": "dft", "known_error": "In our r²SCAN tests, work functions were 0.2 eV too low on average and up to 0.7 (37 faces of 16 crystals), and five elements' mean surface energies within 21% of measurement; compounds' are untested."}, "notes": ["The surface stress is rough: in our test on one face of a metal, it went from 0.8 to 1.9 N/m with the mesh and the thickness.", "The cut leaves half of one plane on each side, and a face that ends in a whole plane can have very different values.", "The cut breaks 12.6 Ca–Au (3.17 to 3.27 Å), 12.6 Sr–Ca (3.68 Å), 10.5 Sr–Au (3.24 to 3.31 Å) and 2.1 La–Au (3.12 Å) bonds per nm², for the two new faces together.", "The slab's two sides differ, so its energy and stress are their means, and any pair of numbers is in the order of the terminations.", "The slab is bare and stoichiometric. A learned potential (PET-OMat) chose its cut and starting positions, from which r²SCAN relaxed it, with its middle held. A reconstruction may have been missed, and no other thickness was tried.", "The values leave out spin–orbit coupling."], "values": {"mean_surface_energy_J_per_m2": 0.7, "work_function_eV": [2.72, 2.92], "mean_tensile_surface_stress_averaged_over_directions_N_per_m": 0.9, "outer_atoms_move_out_from_slab_middle_A": [{"Au": -0.43}, {"Au": -0.21}]}, "structure": {"cell": {"a": 5.237, "c": 25.698}, "sites": [["Sr", "3a", 0, 0, 0], ["Ca", "6c", 0, 0, 0.2515], ["La", "3b", 0, 0, 0.5], ["Au", "6c", 0, 0, 0.1287], ["Au", "6c", 0, 0, 0.3787]], "relaxed_in": "r²SCAN", "starting_structure": "a calculated one from the Alexandria database", "slab": {"atoms": 32, "thickness_A": 17.1, "surface_cell": {"a": 5.24, "b": 9.07, "gamma": 90.0}}}, "ground_state": {"method": "r²SCAN", "program": "dft", "energy_above_hull_meV_per_atom": 38, "magnetic_order": "none"}, "notes_on_the_results": {"notes": ["Another cut of this face gives 0.67 J/m², as the mean of its two sides.", "Another cut of this face gives 0.76 J/m²."]}, "run_times": {"this_property": ["The learned potential PET-OMat, first guess at the structure, which DFT may not use (8 atoms): 7 s on 4 vCPUs (Intel Xeon).", "The learned potential PET-OMat, screening and relaxations of candidate slabs, 3 runs (at most 112 atoms): from 33 s (1 face) to 3.3 min (15 faces) on 16 vCPUs, summing to 4.8 min.", "r²SCAN relaxation in a fixed cell, 7 runs (cell with vacuum): from 35 s (16 atoms, 49 k-points, 4 steps) to 1.8 min (48 atoms, 21 k-points, 6 steps) on 16 vCPUs, summing to 7.4 min.", "r²SCAN single point, 12 runs: from 18 s (8 atoms, 968 k-points) to 2.5 min (16 atoms, 660 k-points) on 16 vCPUs, summing to 13 min.", "Together these used 6.6 vCPU-hours.", "These runs were for 7 cuts of its faces together."]}}